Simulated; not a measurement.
{"material": "amorphous Al₆₄Na₂₆Si₁₀ oxide", "family": "silicate glasses and oxynitrides", "design": {"base": "Al", "second": "Na", "second_percent": 26, "third": "Si", "third_percent": 10, "fourth": null, "fourth_percent": 0, "nitrogen": 0}, "nominal_atomic_percent": {"Al": 27.95, "Na": 11.35, "O": 56.33, "Si": 4.37}, "method": "The learned potential PET-MAD-S 1.6 cooled 6 melts of about 99 atoms (starting temperature 3300 to 3900 K) at 73 to 86 K/ps, with its pressure corrected to DFT's, to 45% of their starting temperature, and then to 300 K in a few ps. r²SCAN+rVV10 then relaxed each glass's atoms and volume at 0 K. Springs kept the hot anions from pairing. So fast a quench leaves more disorder than a real glass has, and the composition may really crystallise or unmix. VASP then calculated the cells in r²SCAN+rVV10 at one k-point, without spin. A cell counts as relaxed if no force is over 0.15 eV/Å. A learned potential proposes how the ions follow a strain or a field, and directions in which it slides are pinned. That can leave one cell's modulus a fifth too high. The moduli are Voigt's averages, an upper bound. Neighbours are counted within 1.32 times the cation's usual distance to its three nearest anions, and their means are over the cations. The mean bond length averages each kind of bond's median. The formation energy is from the elements' crystals and molecules, whose runs had their own cutoff and k-meshes, with no correction. The electrons' responses are plain r²SCAN's. The spectrum is of independent electrons on a finer mesh, with the empty bands raised by HSE06's shift. Tauc's line is fitted where α is 30,000 to 200,000 per cm, and no gap is given where it ends well below the cells' lowest transitions. The index is at 633 nm, from ε∞ in a finite field, with that spectrum's dispersion.", "check_against_measurements": {"summary": "Against measurements on dense films and bulk glasses of oxides and oxynitrides, this method's mean error, and its root-mean-square error in a change, were: density 1% low and 5% (45 cases); Young's modulus 18% low and 21% (29 cases); index 1% high and 3% (34 cases); dielectric constant κ 3% low and 37% (76 cases); Tauc gap 13% low and 23% (31 cases, and 1 with no value). Over amorphous materials of all sorts, they were 1% high and 2% for 50 bond lengths, and 1% high and 13% for 53 coordination numbers. No formation energy or thermal conductivity was compared.", "properties": {"density": {"bar": "met", "least_change_taken_as_resolved": "12%"}, "Young's modulus": {"bar": "missed, with an error in a change of 21% (23% among films), against a bar of 11% and 64% for predicting no change", "least_change_taken_as_resolved": "26%"}, "refractive index": {"bar": "missed, with an error in a change of 4.1% among films, against a bar of 3.5% and 19% for predicting no change", "least_change_taken_as_resolved": "7%"}, "dielectric constant κ": {"bar": "missed, with an error in a change of 37% (45% among films), against a bar of 15% and 90% for predicting no change", "least_change_taken_as_resolved": "45%"}, "Tauc gap": {"bar": "missed, with an error in a change of 23%, against a bar of 9% and 39% for predicting no change", "least_change_taken_as_resolved": "26%"}, "mean bond length": {"bar": "missed, with an error in a change of 2.7% among films, against a bar of 2% and 22% for predicting no change", "least_change_taken_as_resolved": "4%"}, "mean coordination number": {"bar": "missed, with an error in a change of 13% (15% among films), against a bar of 10% and 69% for predicting no change", "least_change_taken_as_resolved": "17%"}}}, "density_g_per_cm3": {"mean": 2.755, "standard_error": 0.02, "cells": 6}, "youngs_modulus_gpa": {"mean": 95.492, "standard_error": 4.958, "cells": 6}, "refractive_index": {"mean": 1.585, "standard_error": 0.004, "cells": 4}, "static_dielectric_constant": {"mean": 7.516, "standard_error": 0.37, "cells": 4}, "tauc_gap_ev": {"mean": 5.362, "standard_error": 0.034, "cells": 4}, "mean_coordination": {"mean": 4.573, "standard_error": 0.029, "cells": 6}, "mean_bond_length_angstrom": {"mean": 1.983, "standard_error": 0.006, "cells": 6}, "formation_energy_ev_per_atom": {"mean": -2.997, "standard_error": 0.007, "cells": 6}, "reuss_lower_bound_on_youngs_modulus_gpa": 87.965, "neighbours": {"Al": {"O": {"number": 4.193, "median_distance_angstrom": 1.774}}, "Na": {"O": {"number": 5.721, "median_distance_angstrom": 2.449}}, "O": {"Al": {"number": 2.078, "median_distance_angstrom": 1.774}, "Na": {"number": 1.161, "median_distance_angstrom": 2.449}, "Si": {"number": 0.31, "median_distance_angstrom": 1.63}}, "Si": {"O": {"number": 4.0, "median_distance_angstrom": 1.63}}}, "spectrum": {"note": "Near and below the gap it includes the defect states that so fast a quench leaves.", "photon_energy_ev": [4.4, 4.9, 5.4, 5.9, 6.4, 6.9, 7.4, 7.9, 8.4], "epsilon_2": [0.0, 0.0, 0.011, 0.061, 0.171, 0.336, 0.563, 0.743, 0.896]}, "notes_on_the_results": {"remarks": ["HSE06's highest filled and lowest empty levels at Γ, which may be a defect's, lie 5.35, 5.01, 5.20, 5.35 eV apart in the cells. It puts the six levels on each side of the gap 1.11 eV further apart, on average, than r²SCAN does.", "Tauc's line is fitted to the cells' mean r²SCAN spectrum of independent electrons, raised by that much, where α is 30,000 to 200,000 cm⁻¹. α first reaches 10,000 cm⁻¹ at 5.90 eV and 100,000 cm⁻¹ at 7.30 eV.", "The cells' own indices are 1.591, 1.577, 1.579, 1.591, and those cells' mean density is 2.741 g/cm³."]}, "run_times": ["melt and quench on the learned potential PET-MAD-S 1.6 (with VASP's single points, to correct its pressure), 6 runs (96 to 101 atoms): 6,817 to 8,461 s each on 4 vCPUs (AMD EPYC).", "r²SCAN+rVV10 relaxation in VASP, 6 runs (96 to 101 atoms): 495 to 886 s each on 16 vCPUs (AMD EPYC).", "r²SCAN response to a field in VASP, 4 runs (96 to 101 atoms): 461 to 948 s each on 16 vCPUs (AMD EPYC, Intel Xeon).", "r²SCAN+rVV10 force constants in VASP, 4 runs (96 to 101 atoms): 785 to 1,379 s each on 16 vCPUs (AMD EPYC, Intel Xeon).", "r²SCAN+rVV10 elastic constants in VASP, 6 runs (96 to 101 atoms): 1,448 to 2,076 s each on 16 vCPUs (AMD EPYC, Intel Xeon).", "HSE06 levels in VASP, 4 runs (96 to 101 atoms): 94 to 153 s each on 16 vCPUs (AMD EPYC, Intel Xeon).", "r²SCAN optical spectrum in VASP, 4 runs (96 to 101 atoms): 319 to 646 s each on 16 vCPUs (AMD EPYC, Intel Xeon)."]}